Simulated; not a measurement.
{"series": "dissociative adsorption, as the face changes (reaction: Si₂H₆(g) → Si₂H₅* + H*; crystal: Ge; cover of the other sites: H)", "what_changes": "the face", "about": "These values are gathered from the members' own records, and the series may have further members that aren't given here. A pair of members is compared in the methods that have both. The methods disagree on it if two put it in opposite orders, each by more than any stated margin, and it's otherwise too close to tell if one is within that margin. Signs are counted likewise. A percentage is null where the mean size is within the margin. Agreement between methods doesn't show that they're right.", "quantities": [{"quantity": "the barrier from the lowest earlier minimum on the surface to the saddle, in eV", "methods_and_checks": ["Plane-wave PAW DFT on slabs in the DFT code, with no zero-point terms. A learned potential proposed the structures, r²SCAN+rVV10 converged them, and any other method is a single point on those. This sort of step missed our check against measurements. Against 3 measured activation energies of hydrides' and HCl's sticking on Si(001) and Ge(001), with zero-point terms added and the lowest of our mechanisms for each, r²SCAN+rVV10 was off by 0.33 eV on average (98% of their mean size), and too low in each. On the same structures the error was 0.26 eV (77%) in HSE06-D3(BJ), 0.21 eV (62%) in rev-vdW-DF2, 0.19 eV (57%) in RPBE. An apparent activation energy of sticking is only a rough measure of the saddle's energy from the gas. RPBE has no dispersion term, so can put a state that dispersion binds, as it does a large adsorbed molecule, far too high. The methods' agreement is therefore also counted without it. A value “on a cluster” is a hybrid's on the slab, corrected to the named method on a cluster that is cut from it, and so isn't independent of that hybrid's."], "members": [{"member": "(001)-2×1, at the two atoms of one dimer (bare Ge and bare Ge)", "r²SCAN+rVV10": 0.47, "HSE06-D3(BJ)": 0.56, "rev-vdW-DF2": 0.61, "RPBE": 0.4, "ωB97M-V on a cluster": 0.72}, {"member": "(110), at two bonded surface atoms (bare Ge and bare Ge)", "r²SCAN+rVV10": 0.68, "CCSD(T) on a cluster": 0.83, "HSE06-D3(BJ)": 0.73, "rev-vdW-DF2": 0.83, "RPBE": 0.78, "ωB97M-V on a cluster": 0.88}], "agreement": {"margin": 0.03, "all methods but RPBE and ωB97M-V on a cluster and CCSD(T) on a cluster": {"on_each_member's_sign": {"agree": 2, "disagree": 0}, "on_each_pair's_order": {"agree": 1, "disagree": 0}}, "all methods": {"on_each_member's_sign": {"agree": 2, "disagree": 0}, "on_each_pair's_order": {"agree": 1, "disagree": 0}}, "HSE06-D3(BJ) against r²SCAN+rVV10": {"on_each_member's_sign": {"agree": 2, "disagree": 0}, "on_each_pair's_order": {"agree": 1, "disagree": 0}, "mean_difference": 0.07, "mean_absolute_difference_as_percent_of_the_mean_size": 12.2, "mean_absolute_difference_in_changes_between_members_as_percent_of_their_mean_size": 19.0}, "rev-vdW-DF2 against r²SCAN+rVV10": {"on_each_member's_sign": {"agree": 2, "disagree": 0}, "on_each_pair's_order": {"agree": 1, "disagree": 0}, "mean_difference": 0.145, "mean_absolute_difference_as_percent_of_the_mean_size": 25.2, "mean_absolute_difference_in_changes_between_members_as_percent_of_their_mean_size": 4.8}, "RPBE against r²SCAN+rVV10": {"on_each_member's_sign": {"agree": 2, "disagree": 0}, "on_each_pair's_order": {"agree": 1, "disagree": 0}, "mean_difference": 0.015, "mean_absolute_difference_as_percent_of_the_mean_size": 14.8, "mean_absolute_difference_in_changes_between_members_as_percent_of_their_mean_size": 81.0}, "ωB97M-V on a cluster against r²SCAN+rVV10": {"on_each_member's_sign": {"agree": 2, "disagree": 0}, "on_each_pair's_order": {"agree": 1, "disagree": 0}, "mean_difference": 0.225, "mean_absolute_difference_as_percent_of_the_mean_size": 39.1, "mean_absolute_difference_in_changes_between_members_as_percent_of_their_mean_size": 23.8}}}, {"quantity": "the largest rise on the whole way from the reactants to the products, any desorption included, in eV", "methods_and_checks": ["Plane-wave PAW DFT on slabs in the DFT code, with no zero-point terms. A learned potential proposed the structures, r²SCAN+rVV10 converged them, and any other method is a single point on those. This sort of step missed our check against measurements. Against 3 measured activation energies of hydrides' and HCl's sticking on Si(001) and Ge(001), with zero-point terms added and the lowest of our mechanisms for each, r²SCAN+rVV10 was off by 0.33 eV on average (98% of their mean size), and too low in each. On the same structures the error was 0.26 eV (77%) in HSE06-D3(BJ), 0.21 eV (62%) in rev-vdW-DF2, 0.19 eV (57%) in RPBE. An apparent activation energy of sticking is only a rough measure of the saddle's energy from the gas. RPBE has no dispersion term, so can put a state that dispersion binds, as it does a large adsorbed molecule, far too high. The methods' agreement is therefore also counted without it. A value “on a cluster” is a hybrid's on the slab, corrected to the named method on a cluster that is cut from it, and so isn't independent of that hybrid's."], "members": [{"member": "(001)-2×1, at the two atoms of one dimer (bare Ge and bare Ge)", "r²SCAN+rVV10": 0.47, "HSE06-D3(BJ)": 0.56, "rev-vdW-DF2": 0.61, "RPBE": 0.67, "ωB97M-V on a cluster": 0.72}, {"member": "(110), at two bonded surface atoms (bare Ge and bare Ge)", "r²SCAN+rVV10": 0.68, "CCSD(T) on a cluster": 0.83, "HSE06-D3(BJ)": 0.73, "rev-vdW-DF2": 0.83, "RPBE": 1.02, "ωB97M-V on a cluster": 0.88}], "agreement": {"margin": 0.03, "all methods but RPBE and ωB97M-V on a cluster and CCSD(T) on a cluster": {"on_each_member's_sign": {"agree": 2, "disagree": 0}, "on_each_pair's_order": {"agree": 1, "disagree": 0}}, "all methods": {"on_each_member's_sign": {"agree": 2, "disagree": 0}, "on_each_pair's_order": {"agree": 1, "disagree": 0}}, "HSE06-D3(BJ) against r²SCAN+rVV10": {"on_each_member's_sign": {"agree": 2, "disagree": 0}, "on_each_pair's_order": {"agree": 1, "disagree": 0}, "mean_difference": 0.07, "mean_absolute_difference_as_percent_of_the_mean_size": 12.2, "mean_absolute_difference_in_changes_between_members_as_percent_of_their_mean_size": 19.0}, "rev-vdW-DF2 against r²SCAN+rVV10": {"on_each_member's_sign": {"agree": 2, "disagree": 0}, "on_each_pair's_order": {"agree": 1, "disagree": 0}, "mean_difference": 0.145, "mean_absolute_difference_as_percent_of_the_mean_size": 25.2, "mean_absolute_difference_in_changes_between_members_as_percent_of_their_mean_size": 4.8}, "RPBE against r²SCAN+rVV10": {"on_each_member's_sign": {"agree": 2, "disagree": 0}, "on_each_pair's_order": {"agree": 1, "disagree": 0}, "mean_difference": 0.27, "mean_absolute_difference_as_percent_of_the_mean_size": 47.0, "mean_absolute_difference_in_changes_between_members_as_percent_of_their_mean_size": 66.7}, "ωB97M-V on a cluster against r²SCAN+rVV10": {"on_each_member's_sign": {"agree": 2, "disagree": 0}, "on_each_pair's_order": {"agree": 1, "disagree": 0}, "mean_difference": 0.225, "mean_absolute_difference_as_percent_of_the_mean_size": 39.1, "mean_absolute_difference_in_changes_between_members_as_percent_of_their_mean_size": 23.8}}}, {"quantity": "the saddle's energy from the gas, in eV", "methods_and_checks": ["Plane-wave PAW DFT on slabs in the DFT code, with no zero-point terms. A learned potential proposed the structures, r²SCAN+rVV10 converged them, and any other method is a single point on those. This sort of step missed our check against measurements. Against 3 measured activation energies of hydrides' and HCl's sticking on Si(001) and Ge(001), with zero-point terms added and the lowest of our mechanisms for each, r²SCAN+rVV10 was off by 0.33 eV on average (98% of their mean size), and too low in each. On the same structures the error was 0.26 eV (77%) in HSE06-D3(BJ), 0.21 eV (62%) in rev-vdW-DF2, 0.19 eV (57%) in RPBE. An apparent activation energy of sticking is only a rough measure of the saddle's energy from the gas. RPBE has no dispersion term, so can put a state that dispersion binds, as it does a large adsorbed molecule, far too high. The methods' agreement is therefore also counted without it. A value “on a cluster” is a hybrid's on the slab, corrected to the named method on a cluster that is cut from it, and so isn't independent of that hybrid's."], "members": [{"member": "(001)-2×1, at the two atoms of one dimer (bare Ge and bare Ge)", "r²SCAN+rVV10": -0.01, "HSE06-D3(BJ)": -0.11, "rev-vdW-DF2": 0.16, "RPBE": 0.67, "ωB97M-V on a cluster": 0.11}, {"member": "(110), at two bonded surface atoms (bare Ge and bare Ge)", "r²SCAN+rVV10": 0.25, "CCSD(T) on a cluster": 0.31, "HSE06-D3(BJ)": 0.12, "rev-vdW-DF2": 0.44, "RPBE": 1.02, "ωB97M-V on a cluster": 0.33}], "agreement": {"margin": 0.03, "all methods but RPBE and ωB97M-V on a cluster and CCSD(T) on a cluster": {"on_each_member's_sign": {"agree": 1, "disagree": 1}, "on_each_pair's_order": {"agree": 1, "disagree": 0}}, "all methods": {"on_each_member's_sign": {"agree": 1, "disagree": 1}, "on_each_pair's_order": {"agree": 1, "disagree": 0}}, "HSE06-D3(BJ) against r²SCAN+rVV10": {"on_each_member's_sign": {"agree": 1, "disagree": 0, "too_close_to_tell": 1}, "on_each_pair's_order": {"agree": 1, "disagree": 0}, "mean_difference": -0.115, "mean_absolute_difference_as_percent_of_the_mean_size": 88.5, "mean_absolute_difference_in_changes_between_members_as_percent_of_their_mean_size": 11.5}, "rev-vdW-DF2 against r²SCAN+rVV10": {"on_each_member's_sign": {"agree": 1, "disagree": 0, "too_close_to_tell": 1}, "on_each_pair's_order": {"agree": 1, "disagree": 0}, "mean_difference": 0.18, "mean_absolute_difference_as_percent_of_the_mean_size": 138.5, "mean_absolute_difference_in_changes_between_members_as_percent_of_their_mean_size": 7.7}, "RPBE against r²SCAN+rVV10": {"on_each_member's_sign": {"agree": 1, "disagree": 0, "too_close_to_tell": 1}, "on_each_pair's_order": {"agree": 1, "disagree": 0}, "mean_difference": 0.725, "mean_absolute_difference_as_percent_of_the_mean_size": 557.7, "mean_absolute_difference_in_changes_between_members_as_percent_of_their_mean_size": 34.6}, "ωB97M-V on a cluster against r²SCAN+rVV10": {"on_each_member's_sign": {"agree": 1, "disagree": 0, "too_close_to_tell": 1}, "on_each_pair's_order": {"agree": 1, "disagree": 0}, "mean_difference": 0.1, "mean_absolute_difference_as_percent_of_the_mean_size": 76.9, "mean_absolute_difference_in_changes_between_members_as_percent_of_their_mean_size": 15.4}}}, {"quantity": "the adsorption energy, in eV", "methods_and_checks": ["Plane-wave PAW DFT on slabs in the DFT code, with no zero-point terms. A learned potential proposed the structures, r²SCAN+rVV10 converged them, and any other method is a single point on those. This sort of step missed our check against measurements. Against 3 measured activation energies of hydrides' and HCl's sticking on Si(001) and Ge(001), with zero-point terms added and the lowest of our mechanisms for each, r²SCAN+rVV10 was off by 0.33 eV on average (98% of their mean size), and too low in each. On the same structures the error was 0.26 eV (77%) in HSE06-D3(BJ), 0.21 eV (62%) in rev-vdW-DF2, 0.19 eV (57%) in RPBE. An apparent activation energy of sticking is only a rough measure of the saddle's energy from the gas. RPBE has no dispersion term, so can put a state that dispersion binds, as it does a large adsorbed molecule, far too high. The methods' agreement is therefore also counted without it. A value “on a cluster” is a hybrid's on the slab, corrected to the named method on a cluster that is cut from it, and so isn't independent of that hybrid's."], "members": [{"member": "(001)-2×1, at the two atoms of one dimer (bare Ge and bare Ge)", "r²SCAN+rVV10": -0.48, "HSE06-D3(BJ)": -0.67, "rev-vdW-DF2": -0.44, "RPBE": 0.27, "ωB97M-V on a cluster": -0.62}, {"member": "(110), at two bonded surface atoms (bare Ge and bare Ge)", "r²SCAN+rVV10": -0.44, "CCSD(T) on a cluster": -0.51, "HSE06-D3(BJ)": -0.62, "rev-vdW-DF2": -0.38, "RPBE": 0.24, "ωB97M-V on a cluster": -0.55}], "agreement": {"margin": 0.03, "all methods but RPBE and ωB97M-V on a cluster and CCSD(T) on a cluster": {"on_each_member's_sign": {"agree": 2, "disagree": 0}, "on_each_pair's_order": {"agree": 1, "disagree": 0}}, "all methods": {"on_each_member's_sign": {"agree": 0, "disagree": 2}, "on_each_pair's_order": {"agree": 0, "disagree": 0, "too_close_to_tell": 1}}, "HSE06-D3(BJ) against r²SCAN+rVV10": {"on_each_member's_sign": {"agree": 2, "disagree": 0}, "on_each_pair's_order": {"agree": 1, "disagree": 0}, "mean_difference": -0.185, "mean_absolute_difference_as_percent_of_the_mean_size": 40.2, "mean_absolute_difference_in_changes_between_members_as_percent_of_their_mean_size": 25.0}, "rev-vdW-DF2 against r²SCAN+rVV10": {"on_each_member's_sign": {"agree": 2, "disagree": 0}, "on_each_pair's_order": {"agree": 1, "disagree": 0}, "mean_difference": 0.05, "mean_absolute_difference_as_percent_of_the_mean_size": 10.9, "mean_absolute_difference_in_changes_between_members_as_percent_of_their_mean_size": 50.0}, "RPBE against r²SCAN+rVV10": {"on_each_member's_sign": {"agree": 0, "disagree": 2}, "on_each_pair's_order": {"agree": 0, "disagree": 0, "too_close_to_tell": 1}, "mean_difference": 0.715, "mean_absolute_difference_as_percent_of_the_mean_size": 155.4, "mean_absolute_difference_in_changes_between_members_as_percent_of_their_mean_size": 175.0}, "ωB97M-V on a cluster against r²SCAN+rVV10": {"on_each_member's_sign": {"agree": 2, "disagree": 0}, "on_each_pair's_order": {"agree": 1, "disagree": 0}, "mean_difference": -0.125, "mean_absolute_difference_as_percent_of_the_mean_size": 27.2, "mean_absolute_difference_in_changes_between_members_as_percent_of_their_mean_size": 75.0}}}, {"quantity": "the reaction energy, in eV", "methods_and_checks": ["Plane-wave PAW DFT on slabs in the DFT code, with no zero-point terms. A learned potential proposed the structures, r²SCAN+rVV10 converged them, and any other method is a single point on those. This sort of step missed our check against measurements. Against 3 measured activation energies of hydrides' and HCl's sticking on Si(001) and Ge(001), with zero-point terms added and the lowest of our mechanisms for each, r²SCAN+rVV10 was off by 0.33 eV on average (98% of their mean size), and too low in each. On the same structures the error was 0.26 eV (77%) in HSE06-D3(BJ), 0.21 eV (62%) in rev-vdW-DF2, 0.19 eV (57%) in RPBE. An apparent activation energy of sticking is only a rough measure of the saddle's energy from the gas. RPBE has no dispersion term, so can put a state that dispersion binds, as it does a large adsorbed molecule, far too high. The methods' agreement is therefore also counted without it. A value “on a cluster” is a hybrid's on the slab, corrected to the named method on a cluster that is cut from it, and so isn't independent of that hybrid's."], "members": [{"member": "(001)-2×1, at the two atoms of one dimer (bare Ge and bare Ge)", "note": "In RPBE another of its products lies lower.", "r²SCAN+rVV10": -1.86, "HSE06-D3(BJ)": -2.04, "rev-vdW-DF2": -1.47, "RPBE": -0.85}, {"member": "(110), at two bonded surface atoms (bare Ge and bare Ge)", "r²SCAN+rVV10": -1.77, "HSE06-D3(BJ)": -1.96, "rev-vdW-DF2": -1.36, "RPBE": -0.78}], "agreement": {"margin": 0.03, "all methods but RPBE": {"on_each_member's_sign": {"agree": 2, "disagree": 0}, "on_each_pair's_order": {"agree": 1, "disagree": 0}}, "all methods": {"on_each_member's_sign": {"agree": 2, "disagree": 0}, "on_each_pair's_order": {"agree": 1, "disagree": 0}}, "HSE06-D3(BJ) against r²SCAN+rVV10": {"on_each_member's_sign": {"agree": 2, "disagree": 0}, "on_each_pair's_order": {"agree": 1, "disagree": 0}, "mean_difference": -0.185, "mean_absolute_difference_as_percent_of_the_mean_size": 10.2, "mean_absolute_difference_in_changes_between_members_as_percent_of_their_mean_size": 11.1}, "rev-vdW-DF2 against r²SCAN+rVV10": {"on_each_member's_sign": {"agree": 2, "disagree": 0}, "on_each_pair's_order": {"agree": 1, "disagree": 0}, "mean_difference": 0.4, "mean_absolute_difference_as_percent_of_the_mean_size": 22.0, "mean_absolute_difference_in_changes_between_members_as_percent_of_their_mean_size": 22.2}, "RPBE against r²SCAN+rVV10": {"on_each_member's_sign": {"agree": 2, "disagree": 0}, "on_each_pair's_order": {"agree": 1, "disagree": 0}, "mean_difference": 1.0, "mean_absolute_difference_as_percent_of_the_mean_size": 55.1, "mean_absolute_difference_in_changes_between_members_as_percent_of_their_mean_size": 22.2}}}]}